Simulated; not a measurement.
{"material": "Sn(100) on RuB₂(110) (ruthenium diboride structure)", "family": "metal films on borides", "design": {"metal": "Sn(100)", "substrate": "RuB2(110)"}, "interface": "Sn(100) on RuB₂(110) (ruthenium diboride structure)", "metal_structure": "β-tin", "model": "A clean film on a clean face, at 0 K. It is strained to a common cell with at least six of its atoms to a layer, and never to a smaller one or a multiple of that, even where the two lattices match, so it usually meets the face at many different sites. The work of adhesion is the work to part them, or twice the metal's surface energy if that is less. The contact angle follows from it by the Young–Dupré equation.", "method": "r²SCAN+rVV10 with PAW at 450 eV, in the DFT code. The learned potential PET-MAD searched for the face's reconstruction and the film's placing, and DFT relaxed the lowest that it found, with the ceramic's lower half held and the film's outer layers rigid. There is no dipole correction. Each material's crystal and surface energy, and an insulator's band edges, were calculated once beforehand, and aren't among this design's timed runs.", "check_against_measurements": {"summary": "The work of adhesion was compared with published wetting, mostly read at second hand (Samsonov 1973, Passerone 2006 and 2007, and others). Nearly all is of liquid drops, whose works were divided by 0.78, the median ratio of the liquids' measured tensions to the calculated surface energies. On 18 pairs, changes were 1.21 J/m² off, against 1.36 for predicting none. All 18 were calculated to wet fully, though 13 were measured at over 90°, perhaps on oxidised faces. Each value is then twice the metal's surface energy, whatever the substrate. With one disputed pair, Cu on TiB₂, the method is no better than predicting no change. The height is unchecked. Those pairs are all on TiB₂, ZrB₂ and HfB₂, so the other borides are unchecked, as are films of Sb, Bi and compounds.", "properties": {"work of adhesion": {"bar": "missed, with an error in a change of 1.21 J/m² where at most 0.45 was allowed, and 55% of signs right where 80% were needed", "least_change_taken_as_resolved": "1.3 J/m²"}}}, "work_of_adhesion_J_per_m2": 1.19, "work_to_part_J_per_m2": 1.79, "work_to_part_before_sides_relax_J_per_m2": 2.08, "work_to_part_by_PET_MAD_J_per_m2": 1.31, "contact_angle_degrees": 0, "metal_surface_energy_J_per_m2": 0.59, "ceramic_surface_energy_mean_of_both_faces_J_per_m2": 2.53, "first_layer_above_highest_ceramic_atom_angstrom": 2.24, "first_layer_to_nearest_ceramic_atom": {"Sn–B": {"least_angstrom": 2.39, "mean_angstrom": 2.63}, "Sn–Ru": {"least_angstrom": 2.76, "mean_angstrom": 3.0}}, "in_the_top_angstrom_of_a_cell_of_the_bare_face": "4 B and 2 Ru", "area_angstrom2": 109.9, "film_principal_strains": [0.0281, -0.0377], "angle_as_laid_between_film_shortest_in_plane_bond_and_face_shortest_repeat_degrees": 12.7, "k_mesh": [4, 2, 1], "crystals": ["RuB₂ is indexed in Pmmn, with a = 2.862 Å, b = 4.634 Å, c = 4.035 Å, as DFT relaxed it. It started from the Crystallography Open Database's entry 1510818, which PET-MAD relaxed first."], "structure_relaxed_by_PET_MAD": {"cell_angstrom": [[-5.447, 4.035, 0.0], [-10.894, -12.104, 0.0], [0.0, 0.0, 30.337]], "elements": ["B", "B", "B", "B", "B", "B", "B", "B", "B", "B", "Ru", "Ru", "Ru", "Ru", "Ru", "Ru", "Ru", "Ru", "Ru", "Ru", "B", "B", "B", "B", "B", "B", "B", "B", "B", "B", "B", "B", "B", "B", "B", "B", "B", "B", "B", "B", "Ru", "Ru", "Ru", "Ru", "Ru", "Ru", "Ru", "Ru", "Ru", "Ru", "B", "B", "B", "B", "B", "B", "B", "B", "B", "B", "B", "B", "B", "B", "B", "B", "B", "B", "B", "B", "Ru", "Ru", "Ru", "Ru", "Ru", "Ru", "Ru", "Ru", "Ru", "Ru", "B", "B", "B", "B", "B", "B", "B", "B", "B", "B", "B", "B", "B", "B", "B", "B", "B", "B", "B", "B", "Ru", "Ru", "Ru", "Ru", "Ru", "Ru", "Ru", "Ru", "Ru", "Ru", "B", "B", "B", "B", "B", "B", "B", "B", "B", "B", "Sn", "Sn", "Sn", "Sn", "Sn", "Sn", "Sn", "Sn", "Sn", "Sn", "Sn", "Sn", "Sn", "Sn", "Sn", "Sn", "Sn", "Sn", "Sn", "Sn", "Sn", "Sn", "Sn", "Sn", "Sn", "Sn", "Sn", "Sn", "Sn", "Sn", "Sn", "Sn", "Sn", "Sn", "Sn", "Sn", "Sn", "Sn", "Sn", "Sn", "Sn", "Sn", "Sn", "Sn", "Sn", "Sn", "Sn", "Sn"], "positions_angstrom": [[-12.566, -6.628, 5.5], [-7.119, -2.593, 5.5], [-7.119, -6.628, 5.5], [-12.566, -10.663, 5.5], [-7.119, 1.442, 5.5], [-9.843, -9.51, 5.5], [-9.843, -1.441, 5.5], [-9.843, -5.475, 5.5], [-4.396, 2.594, 5.5], [-4.396, -1.441, 5.5], [-7.941, -8.683, 5.904], [-7.941, -0.614, 5.904], [-7.941, -4.648, 5.904], [-13.388, -8.683, 5.904], [-2.494, -0.614, 5.904], [-10.665, -11.49, 5.906], [-10.665, -3.42, 5.906], [-10.665, -7.455, 5.906], [-5.218, 0.614, 5.906], [-5.218, -3.42, 5.906], [-11.436, -5.476, 6.182], [-5.989, -1.441, 6.182], [-5.989, -5.476, 6.182], [-11.436, -9.51, 6.182], [-5.989, 2.594, 6.182], [-14.16, -6.627, 6.18], [-8.714, -2.593, 6.18], [-8.714, -6.627, 6.18], [-3.267, 1.442, 6.18], [-3.267, -2.593, 6.18], [-11.058, -6.604, 7.791], [-5.612, -2.57, 7.791], [-11.058, -2.57, 7.791], [-11.058, -10.639, 7.791], [-5.612, 1.465, 7.791], [-13.782, -5.5, 7.791], [-8.335, -1.465, 7.791], [-8.335, -5.5, 7.791], [-13.782, -9.535, 7.791], [-2.888, -1.465, 7.791], [-11.826, -4.644, 8.297], [-6.379, -0.609, 8.297], [-6.379, -4.644, 8.297], [-11.826, -8.679, 8.297], [-0.932, -0.609, 8.297], [-14.548, -7.46, 8.296], [-9.101, -3.425, 8.296], [-9.101, -7.46, 8.296], [-3.655, 0.609, 8.296], [-3.655, -3.425, 8.296], [-9.877, -9.532, 8.753], [-9.877, -1.463, 8.753], [-9.877, -5.498, 8.753], [-4.43, 2.572, 8.753], [-4.43, -1.463, 8.753], [-12.6, -6.607, 8.753], [-7.154, -2.572, 8.753], [-7.154, -6.607, 8.753], [-12.6, -10.642, 8.753], [-7.154, 1.463, 8.753], [-14.982, -6.603, 10.231], [-9.552, -2.575, 10.231], [-9.541, -6.611, 10.229], [-4.086, 1.471, 10.231], [-4.097, -2.569, 10.231], [-12.265, -5.501, 10.231], [-6.815, -1.464, 10.228], [-6.816, -5.504, 10.227], [-12.266, -9.532, 10.239], [-1.371, -1.46, 10.231], [-10.312, -8.69, 10.702], [-4.878, -4.649, 10.694], [-10.322, -4.654, 10.686], [-4.859, 3.423, 10.704], [-4.86, -0.611, 10.707], [-13.046, -7.457, 10.697], [-7.593, -3.421, 10.686], [-7.59, -7.459, 10.694], [-2.157, 0.616, 10.698], [-7.6, 0.614, 10.681], [-13.807, -5.502, 11.21], [-8.372, -1.468, 11.173], [-8.363, -5.51, 11.18], [-13.809, -9.529, 11.227], [-2.92, -1.463, 11.199], [-11.086, -6.608, 11.193], [-5.646, -2.567, 11.198], [-11.095, -2.577, 11.21], [-11.085, -10.638, 11.195], [-5.638, 1.47, 11.181], [-13.451, -6.615, 12.76], [-8.012, -2.562, 12.715], [-8.008, -6.582, 12.741], [-2.565, 1.446, 12.76], [-2.574, -2.602, 12.724], [-10.699, -9.581, 12.762], [-5.326, -5.477, 12.736], [-10.732, -5.518, 12.742], [-5.249, 2.539, 12.739], [-5.275, -1.459, 12.74], [-8.764, -8.67, 13.116], [-8.809, -0.609, 13.103], [-8.809, -4.605, 13.08], [-14.214, -8.699, 13.182], [-3.308, -0.636, 13.172], [-11.506, -7.503, 13.086], [-6.08, -3.402, 13.134], [-11.505, -3.418, 13.16], [-11.527, -11.55, 13.094], [-6.087, 0.59, 13.092], [-12.286, -5.519, 13.57], [-6.869, -1.434, 13.504], [-6.877, -5.472, 13.596], [-12.274, -9.56, 13.566], [-1.405, -1.472, 13.45], [-15.006, -6.621, 13.627], [-9.596, -2.58, 13.467], [-9.572, -6.615, 13.559], [-4.135, 1.43, 13.599], [-4.145, -2.59, 13.528], [-17.759, -7.599, 15.758], [-19.867, -9.79, 15.853], [-17.338, -14.768, 15.852], [-20.168, -16.314, 15.794], [-23.276, -17.102, 15.843], [-14.806, -6.93, 15.952], [-14.84, -9.978, 15.912], [-17.353, -11.56, 15.832], [-19.993, -13.09, 15.836], [-22.779, -14.118, 15.858], [-25.797, -15.398, 15.844], [-28.521, -16.531, 15.785], [-12.317, -8.919, 18.96], [-15.026, -10.277, 18.963], [-17.731, -11.636, 18.969], [-20.441, -12.968, 18.934], [-23.2, -14.298, 18.935], [-25.94, -15.634, 18.932], [-17.056, -7.912, 18.907], [-19.762, -9.242, 18.908], [-22.455, -10.643, 18.928], [-19.768, -15.979, 18.939], [-22.497, -17.333, 18.928], [-25.23, -18.634, 18.96], [-17.723, -8.241, 21.903], [-20.447, -9.586, 21.903], [-17.723, -14.966, 21.903], [-20.447, -16.311, 21.903], [-23.17, -17.655, 21.903], [-15.0, -6.896, 21.903], [-14.319, -9.922, 21.903], [-17.043, -11.267, 21.903], [-19.766, -12.612, 21.903], [-22.489, -13.957, 21.903], [-25.213, -15.302, 21.903], [-27.936, -16.647, 21.903], [-12.277, -8.913, 24.837], [-15.0, -10.258, 24.837], [-17.723, -11.603, 24.837], [-20.447, -12.948, 24.837], [-23.17, -14.293, 24.837], [-25.894, -15.638, 24.837], [-17.043, -7.905, 24.837], [-19.766, -9.25, 24.837], [-22.489, -10.594, 24.837], [-19.766, -15.974, 24.837], [-22.489, -17.319, 24.837], [-25.213, -18.664, 24.837]]}, "structure_relaxed_by_DFT": {"cell_angstrom": [[-5.447, 4.035, 0.0], [-10.894, -12.104, 0.0], [0.0, 0.0, 30.337]], "elements": ["B", "B", "B", "B", "B", "B", "B", "B", "B", "B", "Ru", "Ru", "Ru", "Ru", "Ru", "Ru", "Ru", "Ru", "Ru", "Ru", "B", "B", "B", "B", "B", "B", "B", "B", "B", "B", "B", "B", "B", "B", "B", "B", "B", "B", "B", "B", "Ru", "Ru", "Ru", "Ru", "Ru", "Ru", "Ru", "Ru", "Ru", "Ru", "B", "B", "B", "B", "B", "B", "B", "B", "B", "B", "B", "B", "B", "B", "B", "B", "B", "B", "B", "B", "Ru", "Ru", "Ru", "Ru", "Ru", "Ru", "Ru", "Ru", "Ru", "Ru", "B", "B", "B", "B", "B", "B", "B", "B", "B", "B", "B", "B", "B", "B", "B", "B", "B", "B", "B", "B", "Ru", "Ru", "Ru", "Ru", "Ru", "Ru", "Ru", "Ru", "Ru", "Ru", "B", "B", "B", "B", "B", "B", "B", "B", "B", "B", "Sn", "Sn", "Sn", "Sn", "Sn", "Sn", "Sn", "Sn", "Sn", "Sn", "Sn", "Sn", "Sn", "Sn", "Sn", "Sn", "Sn", "Sn", "Sn", "Sn", "Sn", "Sn", "Sn", "Sn", "Sn", "Sn", "Sn", "Sn", "Sn", "Sn", "Sn", "Sn", "Sn", "Sn", "Sn", "Sn", "Sn", "Sn", "Sn", "Sn", "Sn", "Sn", "Sn", "Sn", "Sn", "Sn", "Sn", "Sn"], "positions_angstrom": [[-12.566, -6.628, 5.5], [-7.119, -2.593, 5.5], [-7.119, -6.628, 5.5], [-12.566, -10.663, 5.5], [-7.119, 1.442, 5.5], [-9.843, -9.51, 5.5], [-9.843, -1.441, 5.5], [-9.843, -5.475, 5.5], [-4.396, 2.594, 5.5], [-4.396, -1.441, 5.5], [-7.941, -8.683, 5.904], [-7.941, -0.614, 5.904], [-7.941, -4.648, 5.904], [-13.388, -8.683, 5.904], [-2.494, -0.614, 5.904], [-10.665, -11.49, 5.906], [-10.665, -3.42, 5.906], [-10.665, -7.455, 5.906], [-5.218, 0.614, 5.906], [-5.218, -3.42, 5.906], [-11.436, -5.476, 6.182], [-5.989, -1.441, 6.182], [-5.989, -5.476, 6.182], [-11.436, -9.51, 6.182], [-5.989, 2.594, 6.182], [-14.16, -6.627, 6.18], [-8.714, -2.593, 6.18], [-8.714, -6.627, 6.18], [-3.267, 1.442, 6.18], [-3.267, -2.593, 6.18], [-11.058, -6.604, 7.791], [-5.612, -2.57, 7.791], [-11.058, -2.57, 7.791], [-11.058, -10.639, 7.791], [-5.612, 1.465, 7.791], [-13.782, -5.5, 7.791], [-8.335, -1.465, 7.791], [-8.335, -5.5, 7.791], [-13.782, -9.535, 7.791], [-2.888, -1.465, 7.791], [-11.826, -4.644, 8.297], [-6.379, -0.609, 8.297], [-6.379, -4.644, 8.297], [-11.826, -8.679, 8.297], [-0.932, -0.609, 8.297], [-14.548, -7.46, 8.296], [-9.101, -3.425, 8.296], [-9.101, -7.46, 8.296], [-3.655, 0.609, 8.296], [-3.655, -3.425, 8.296], [-9.877, -9.532, 8.753], [-9.877, -1.463, 8.753], [-9.877, -5.498, 8.753], [-4.43, 2.572, 8.753], [-4.43, -1.463, 8.753], [-12.6, -6.607, 8.753], [-7.154, -2.572, 8.753], [-7.154, -6.607, 8.753], [-12.6, -10.642, 8.753], [-7.154, 1.463, 8.753], [-14.982, -6.598, 10.232], [-9.553, -2.567, 10.23], [-9.546, -6.602, 10.228], [-4.088, 1.473, 10.229], [-4.1, -2.566, 10.228], [-12.268, -5.507, 10.231], [-6.82, -1.468, 10.226], [-6.821, -5.505, 10.226], [-12.266, -9.539, 10.235], [-1.373, -1.466, 10.229], [-10.317, -8.686, 10.708], [-4.883, -4.64, 10.699], [-10.325, -4.646, 10.696], [-4.868, 3.426, 10.705], [-4.872, -0.605, 10.703], [-13.043, -7.461, 10.709], [-7.604, -3.424, 10.695], [-7.601, -7.46, 10.695], [-2.155, 0.609, 10.704], [-7.606, 0.609, 10.692], [-13.804, -5.505, 11.208], [-8.372, -1.467, 11.177], [-8.366, -5.507, 11.182], [-13.808, -9.535, 11.212], [-2.922, -1.465, 11.192], [-11.084, -6.602, 11.199], [-5.646, -2.563, 11.194], [-11.095, -2.568, 11.201], [-11.082, -10.636, 11.193], [-5.638, 1.475, 11.181], [-13.437, -6.601, 12.769], [-8.008, -2.565, 12.72], [-7.998, -6.58, 12.736], [-2.563, 1.447, 12.759], [-2.572, -2.602, 12.73], [-10.695, -9.567, 12.76], [-5.306, -5.478, 12.745], [-10.723, -5.509, 12.749], [-5.251, 2.549, 12.751], [-5.273, -1.455, 12.737], [-8.757, -8.655, 13.097], [-8.795, -0.607, 13.095], [-8.793, -4.605, 13.076], [-14.207, -8.682, 13.113], [-3.309, -0.628, 13.125], [-11.485, -7.493, 13.094], [-6.066, -3.406, 13.114], [-11.497, -3.421, 13.098], [-11.518, -11.535, 13.089], [-6.074, 0.591, 13.077], [-12.278, -5.49, 13.591], [-6.857, -1.438, 13.539], [-6.861, -5.478, 13.602], [-12.278, -9.53, 13.55], [-1.401, -1.463, 13.469], [-14.998, -6.617, 13.632], [-9.584, -2.583, 13.523], [-9.562, -6.624, 13.567], [-4.123, 1.447, 13.623], [-4.138, -2.581, 13.565], [-17.647, -7.625, 15.786], [-19.765, -9.792, 15.859], [-17.222, -14.801, 15.852], [-20.037, -16.391, 15.802], [-23.008, -17.196, 15.939], [-14.74, -6.826, 15.995], [-14.741, -9.96, 15.929], [-17.257, -11.619, 15.817], [-19.93, -13.18, 15.826], [-22.771, -14.118, 15.91], [-25.59, -15.536, 15.875], [-28.434, -16.501, 15.829], [-12.357, -8.929, 18.948], [-15.105, -10.255, 18.938], [-17.792, -11.662, 18.956], [-20.484, -13.014, 18.909], [-23.21, -14.367, 18.928], [-25.966, -15.668, 18.931], [-16.973, -7.818, 18.935], [-19.644, -9.179, 18.888], [-22.331, -10.579, 18.929], [-19.631, -15.944, 18.928], [-22.376, -17.302, 18.93], [-25.127, -18.591, 18.966], [-17.715, -8.236, 21.883], [-20.438, -9.581, 21.883], [-17.715, -14.96, 21.883], [-20.438, -16.305, 21.883], [-23.162, -17.65, 21.883], [-14.992, -6.891, 21.883], [-14.311, -9.917, 21.883], [-17.034, -11.262, 21.883], [-19.758, -12.607, 21.883], [-22.481, -13.952, 21.883], [-25.204, -15.297, 21.883], [-27.928, -16.642, 21.883], [-12.268, -8.908, 24.816], [-14.992, -10.253, 24.816], [-17.715, -11.598, 24.816], [-20.438, -12.943, 24.816], [-23.162, -14.288, 24.816], [-25.885, -15.633, 24.816], [-17.034, -7.9, 24.816], [-19.758, -9.244, 24.816], [-22.481, -10.589, 24.816], [-19.758, -15.969, 24.816], [-22.481, -17.314, 24.816], [-25.204, -18.659, 24.816]]}, "work_of_adhesion_is_capped": "The calculated work to part is larger than the metal's own work of cohesion, so the work of adhesion is the latter. The work to part is the interface's, and a margin of under about 0.1 J/m² doesn't settle which would break first.", "run_times": ["search of a film's placings with PET-MAD (168 atoms): 144 s on 16 vCPUs (AMD EPYC).", "r²SCAN+rVV10 relaxation of a slab, 5 runs (48 to 168 atoms): 59 to 688 s each on 16 vCPUs (AMD EPYC, Intel Xeon)."]}